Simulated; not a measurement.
{"material": "amorphous Ga₀.₆Al₀.₄O₁.₅ on InP", "family": "amorphous insulators on silicon, germanium and other cubic channels", "design": {"channel": "InP", "host": "Ga", "guest": "Al", "share": 0.4, "nitrogen": 0}, "what": "one periodic stack of amorphous Ga₀.₆Al₀.₄O₁.₅ and InP(001), with two interfaces", "formula": "Al27Ga41In48O114P40", "method": "A stack is periodic, with two abrupt interfaces on InP(001), and has no native oxide, interlayer, hydrogen or fixed charge. Both of the channel's faces end in In. The insulator has just enough extra anions to take the electrons of the faces' cut bonds. The insulator was melted and quenched between the faces by the learned potential PET-MAD, with every mass set to 25 u, under restraints that keep the channel whole, its back bonds free of anions, the anions apart and the film unpolarised. Then r²SCAN relaxed it for up to about eight steps at one k-point, with the channel's inner planes held, and lined up the two sides by the potentials at their atoms. The insulator's edges are medians over 6 cells of the glass alone, which PET-MAD quenched and r²SCAN relaxed. They are from PBE0 with 1/ε∞ of exact exchange, in one snapshot of PET-MAD's zero-point and 300 K vibrations. The channel's edges are HSE06's at r²SCAN's lattice, with the valence edge raised as spin–orbit coupling raises r²SCAN's. The code is our DFT code, but for the channel's lattice and spin–orbit shift and the glass's ε∞, which are VASP's.", "check_against_measurements": {"summary": "This method failed its check, against internal photoemission from one group on 12 channels and photoemission from seven groups on silicon. Between channels, a change in the insulator's conduction edge over the channel's valence edge was 0.68 eV off (root mean square), where 0.5 was allowed and predicting no change gives 0.70. A change of insulator was 0.69 eV off for electrons, against 0.64, and 0.87 for holes, against 0.92. Without silica, both were about twice as far off as predicting no change. Against internal photoemission, the conduction edges of insulators other than silica lay 0.5 eV too low on silicon, on average, and 0.5 eV too high on germanium. Barriers for holes were 0.7 eV too high on average, and Al₂O₃'s and HfO₂'s on silicon 0.9 to 2.3 eV too high. Nine of the alloy channels weren't compared, SiGe among them. The channel's gap, which the barrier for electrons subtracts, is unchecked, as are the density, the permittivity and the bonds.", "properties": {}}, "caveats": ["The potential feels no long-range field, and it sets where the ions near the interface end up, and so the interface's dipole. Melting eight pairs again in r²SCAN moved their mean barriers by up to 0.7 eV, and the standard errors leave that out.", "A stack has a gap if r²SCAN gives it over 0.3 eV at its one k-point. The others are averaged in, and the mean is unsound if they are the majority.", "By our own rule, a cell is partly crystallised if its cations' strongest Bragg peak is over half a perfect crystal's. Glassy ones have 0.15 to 0.4 of it, and some lie between.", "The hybrid's gaps of these glasses can miss those of real films by about 2 eV either way. Silica's is 9.9 eV against a measured 8.9 (Afanas'ev and Stesmans, 2000)."], "this_stack": {"electron_barrier_ev": 1.398, "hole_barrier_ev": 2.657, "r2scan_gap_at_one_k_point_ev": 1.625}, "mean_of_all_stacks": {"electron_barrier_ev": 1.161, "hole_barrier_ev": 2.893, "percent_with_a_gap": 100.0}, "partly_crystallised": false, "strongest_bragg_peak_of_the_cations": 0.159, "mean_atom_of_the_channel_faces": {"bonds_to_insulator_anions": 2.312, "bonds_to_insulator_cations": 0.25, "bonds_along_the_face": 0.0, "share_with_under_four_bonds": 0.0}, "largest_force_left_ev_angstrom": 0.046, "quench_ps": 14.4, "structure_from_learned_potential": {"lattice_angstrom": [[11.81, 0.0, 0.0], [0.0, 11.81, 0.0], [0.0, 0.0, 33.48]], "sites_fractional": [["In", 0.0156, 0.0009, 0.4428], ["In", 0.2562, 0.2321, 0.4399], ["In", 0.9579, 0.472, 0.4398], ["In", 0.3124, 0.781, 0.4389], ["In", 0.5188, 0.0264, 0.4368], ["In", 0.7384, 0.252, 0.4379], ["In", 0.4778, 0.4703, 0.4496], ["In", 0.7683, 0.7857, 0.4506], ["P", 0.1159, 0.3684, 0.3995], ["P", 0.3789, 0.1278, 0.3914], ["P", 0.1379, 0.8686, 0.4007], ["P", 0.3852, 0.6159, 0.396], ["P", 0.6147, 0.3777, 0.3947], ["P", 0.8796, 0.1236, 0.4], ["P", 0.6344, 0.8805, 0.3975], ["P", 0.8666, 0.6364, 0.4025], ["In", 0.9987, 0.2478, 0.353], ["In", 0.2483, 0.9976, 0.3524], ["In", 0.002, 0.7485, 0.3556], ["In", 0.2454, 0.4986, 0.3549], ["In", 0.5023, 0.2545, 0.3498], ["In", 0.7546, 0.0032, 0.3529], ["In", 0.5058, 0.7504, 0.3535], ["In", 0.7468, 0.5043, 0.3546], ["P", 0.125, 0.125, 0.3086], ["P", 0.375, 0.375, 0.3086], ["P", 0.125, 0.625, 0.3086], ["P", 0.375, 0.875, 0.3086], ["P", 0.625, 0.125, 0.3086], ["P", 0.875, 0.375, 0.3086], ["P", 0.625, 0.625, 0.3086], ["P", 0.875, 0.875, 0.3086], ["In", 0.0, 0.0, 0.2646], ["In", 0.25, 0.25, 0.2646], ["In", 0.0, 0.5, 0.2646], ["In", 0.25, 0.75, 0.2646], ["In", 0.5, 0.0, 0.2646], ["In", 0.75, 0.25, 0.2646], ["In", 0.5, 0.5, 0.2646], ["In", 0.75, 0.75, 0.2646], ["P", 0.125, 0.375, 0.2205], ["P", 0.375, 0.125, 0.2205], ["P", 0.125, 0.875, 0.2205], ["P", 0.375, 0.625, 0.2205], ["P", 0.625, 0.375, 0.2205], ["P", 0.875, 0.125, 0.2205], ["P", 0.625, 0.875, 0.2205], ["P", 0.875, 0.625, 0.2205], ["In", 0.0, 0.25, 0.1764], ["In", 0.25, 0.0, 0.1764], ["In", 0.0, 0.75, 0.1764], ["In", 0.25, 0.5, 0.1764], ["In", 0.5, 0.25, 0.1764], ["In", 0.75, 0.0, 0.1764], ["In", 0.5, 0.75, 0.1764], ["In", 0.75, 0.5, 0.1764], ["P", 0.125, 0.125, 0.1323], ["P", 0.375, 0.375, 0.1323], ["P", 0.125, 0.625, 0.1323], ["P", 0.375, 0.875, 0.1323], ["P", 0.625, 0.125, 0.1323], ["P", 0.875, 0.375, 0.1323], ["P", 0.625, 0.625, 0.1323], ["P", 0.875, 0.875, 0.1323], ["In", 0.0017, 0.9983, 0.088], ["In", 0.2478, 0.257, 0.088], ["In", 0.0016, 0.4986, 0.0854], ["In", 0.2512, 0.746, 0.0895], ["In", 0.5021, 0.0029, 0.0905], ["In", 0.7533, 0.2491, 0.0866], ["In", 0.5037, 0.4955, 0.0874], ["In", 0.76, 0.7433, 0.0893], ["P", 0.1371, 0.3862, 0.0388], ["P", 0.385, 0.1362, 0.0478], ["P", 0.1214, 0.8626, 0.0471], ["P", 0.3859, 0.6332, 0.0466], ["P", 0.6259, 0.3694, 0.04], ["P", 0.8814, 0.1256, 0.0426], ["P", 0.6407, 0.8836, 0.0513], ["P", 0.8829, 0.6299, 0.039], ["In", 0.0396, 0.223, 0.0033], ["In", 0.2689, 0.9832, 0.016], ["In", 0.0148, 0.7479, 0.9898], ["In", 0.2674, 0.5277, 0.9961], ["In", 0.4859, 0.2545, 0.9947], ["In", 0.766, 0.9794, 1.0], ["In", 0.5087, 0.7735, 0.0081], ["In", 0.726, 0.528, 0.0028], ["O", 0.0002, 0.6721, 0.5661], ["O", 0.5275, 0.5099, 0.9017], ["O", 0.4543, 0.9239, 0.9047], ["Al", 0.2734, 0.7313, 0.7269], ["O", 0.6569, 0.9094, 0.5972], ["O", 0.3925, 0.3284, 0.8875], ["Ga", 0.5645, 0.439, 0.5933], ["O", 0.613, 0.1901, 0.5542], ["Ga", 0.3037, 0.4636, 0.5929], ["Al", 0.7893, 0.4034, 0.9063], ["Ga", 0.2448, 0.2767, 0.7807], ["O", 0.2333, 0.8154, 0.8914], ["Ga", 0.8422, 0.532, 0.7267], ["O", 0.0655, 0.5135, 0.4882], ["O", 0.783, 0.9855, 0.6639], ["O", 0.9828, 0.5279, 0.6504], ["Ga", 0.4771, 0.0487, 0.6739], ["O", 0.414, 0.9174, 0.9866], ["Ga", 0.0159, 0.1356, 0.8204], ["O", 0.6381, 0.807, 0.492], ["O", 0.5881, 0.1646, 0.6756], ["Al", 0.6031, 0.5928, 0.7712], ["Al", 0.3389, 0.5348, 0.7889], ["O", 0.5166, 0.9444, 0.5406], ["O", 0.0712, 0.133, 0.5646], ["O", 0.1372, 0.2902, 0.5217], ["Ga", 0.3883, 0.996, 0.5128], ["Ga", 0.9545, 0.667, 0.6209], ["O", 0.9881, 0.4672, 0.8139], ["O", 0.233, 0.0733, 0.762], ["O", 0.9002, 0.0749, 0.7915], ["Ga", 0.1745, 0.1347, 0.5223], ["Ga", 0.1154, 0.7871, 0.5768], ["O", 0.5833, 0.9549, 0.6974], ["O", 0.0137, 0.9096, 0.5624], ["O", 0.2521, 0.1319, 0.9052], ["Al", 0.3677, 0.86, 0.8711], ["O", 0.18, 0.9227, 0.6147], ["Al", 0.4997, 0.98, 0.9489], ["O", 0.5553, 0.3551, 0.8202], ["Al", 0.1182, 0.9081, 0.8731], ["O", 0.9535, 0.6569, 0.7214], ["Al", 0.275, 0.25, 0.8757], ["O", 0.8706, 0.2301, 0.5284], ["Ga", 0.303, 0.6507, 0.5302], ["Al", 0.6343, 0.8196, 0.7173], ["O", 0.4583, 0.7858, 0.8355], ["O", 0.9734, 0.9406, 0.7177], ["Al", 0.5133, 0.9455, 0.5924], ["O", 0.4248, 0.8396, 0.6128], ["Ga", 0.6936, 0.5993, 0.6519], ["O", 0.6075, 0.7265, 0.5619], ["O", 0.291, 0.6557, 0.7693], ["O", 0.1177, 0.0203, 0.8363], ["O", 0.9574, 0.2011, 0.8636], ["Ga", 0.5368, 0.6854, 0.5084], ["O", 0.1211, 0.5943, 0.871], ["O", 0.328, 0.9964, 0.6781], ["O", 0.0213, 0.6992, 0.9284], ["O", 0.7454, 0.0787, 0.7428], ["O", 0.4802, 0.5037, 0.7663], ["O", 0.9717, 0.2866, 0.6184], ["Ga", 0.2578, 0.9588, 0.7289], ["O", 0.2994, 0.7644, 0.6739], ["Ga", 0.6816, 0.2958, 0.8438], ["Ga", 0.9347, 0.9433, 0.6662], ["O", 0.0471, 0.219, 0.9409], ["O", 0.7358, 0.5055, 0.9398], ["O", 0.6965, 0.1607, 0.8178], ["O", 0.4157, 0.1413, 0.4895], ["O", 0.5562, 0.1267, 0.9536], ["Ga", 0.5056, 0.4854, 0.8468], ["O", 0.8685, 0.6569, 0.8503], ["O", 0.0636, 0.9842, 0.9158], ["Ga", 0.7049, 0.4632, 0.5011], ["O", 0.6089, 0.598, 0.8247], ["Al", 0.894, 0.8929, 0.5305], ["Ga", 0.9775, 0.5521, 0.5325], ["Ga", 0.194, 0.4228, 0.5019], ["O", 0.7094, 0.8605, 0.8298], ["O", 0.5306, 0.9816, 0.7931], ["O", 0.9047, 0.8878, 0.9768], ["O", 0.8, 0.6242, 0.6121], ["O", 0.6055, 0.5741, 0.4774], ["Ga", 0.6372, 0.0149, 0.8278], ["Al", 0.2479, 0.0546, 0.8132], ["Ga", 0.6054, 0.7439, 0.8408], ["O", 0.6663, 0.7477, 0.6694], ["O", 0.1828, 0.4414, 0.6258], ["O", 0.3844, 0.6806, 0.4834], ["Al", 0.1407, 0.1034, 0.9353], ["O", 0.813, 0.3936, 0.4655], ["O", 0.8978, 0.812, 0.6385], ["Ga", 0.9952, 0.2738, 0.5557], ["O", 0.0829, 0.2507, 0.7848], ["O", 0.2383, 0.5129, 0.5434], ["Al", 0.7939, 0.1764, 0.7774], ["Al", 0.3013, 0.8829, 0.6419], ["O", 0.9842, 0.0611, 0.6352], ["O", 0.6308, 0.3251, 0.7326], ["O", 0.2202, 0.4337, 0.7937], ["O", 0.8025, 0.0764, 0.9449], ["O", 0.0205, 0.8099, 0.8571], ["Ga", 0.8394, 0.5254, 0.821], ["O", 0.9149, 0.8832, 0.4775], ["O", 0.6501, 0.0311, 0.8833], ["O", 0.1439, 0.1084, 0.4684], ["Ga", 0.0046, 0.7971, 0.7412], ["Al", 0.0174, 0.296, 0.8967], ["Ga", 0.5454, 0.214, 0.5049], ["Ga", 0.1376, 0.4683, 0.84], ["Ga", 0.6221, 0.6094, 0.9264], ["O", 0.58, 0.3579, 0.4889], ["O", 0.9309, 0.8448, 0.7871], ["Ga", 0.8503, 0.9571, 0.7555], ["O", 0.602, 0.6464, 0.979], ["O", 0.18, 0.6826, 0.9794], ["O", 0.3353, 0.6087, 0.6156], ["O", 0.6704, 0.487, 0.5565], ["Al", 0.0754, 0.0145, 0.5949], ["O", 0.3233, 0.937, 0.8277], ["O", 0.366, 0.856, 0.7461], ["O", 0.1116, 0.7109, 0.6276], ["O", 0.6287, 0.3378, 0.6319], ["Ga", 0.6859, 0.8852, 0.9053], ["O", 0.1499, 0.3432, 0.8746], ["Al", 0.4283, 0.8768, 0.7929], ["Ga", 0.7654, 0.1374, 0.549], ["O", 0.6393, 0.7367, 0.8953], ["O", 0.5728, 0.7216, 0.75], ["Ga", 0.1852, 0.6696, 0.9217], ["O", 0.766, 0.1487, 0.6048], ["O", 0.1969, 0.5966, 0.6984], ["Al", 0.9973, 0.6745, 0.8778], ["O", 0.8287, 0.5724, 0.516], ["O", 0.3143, 0.3861, 0.4682], ["Al", 0.8803, 0.182, 0.6369], ["Ga", 0.474, 0.6825, 0.5988], ["Ga", 0.9134, 0.9671, 0.9291], ["O", 0.7754, 0.9892, 0.5334], ["O", 0.7028, 0.2722, 0.9008], ["O", 0.4915, 0.0727, 0.6179], ["O", 0.6351, 0.9096, 0.957], ["O", 0.7601, 0.4308, 0.8547], ["Al", 0.0391, 0.4206, 0.6179], ["O", 0.7664, 0.8447, 0.7352], ["O", 0.3655, 0.5356, 0.84], ["O", 0.4268, 0.3767, 0.5859], ["Al", 0.6696, 0.8685, 0.5421], ["O", 0.2823, 0.194, 0.8268], ["O", 0.7402, 0.4881, 0.6875], ["O", 0.1561, 0.8279, 0.7325], ["Al", 0.6811, 0.1349, 0.9208], ["O", 0.2694, 0.0321, 0.5434], ["O", 0.5601, 0.5712, 0.6263], ["O", 0.759, 0.5529, 0.7723], ["O", 0.3708, 0.2877, 0.7511], ["O", 0.158, 0.0899, 0.9869], ["Al", 0.7003, 0.0758, 0.6938], ["O", 0.3957, 0.3928, 0.9745], ["O", 0.4436, 0.6154, 0.5497], ["O", 0.7961, 0.2166, 0.6796], ["Al", 0.2303, 0.6453, 0.6497], ["Ga", 0.7472, 0.6388, 0.5595], ["O", 0.3949, 0.9202, 0.4643], ["O", 0.224, 0.7749, 0.5401], ["Ga", 0.7417, 0.8521, 0.6371], ["Ga", 0.3929, 0.4427, 0.9216], ["O", 0.9309, 0.403, 0.9127], ["O", 0.8041, 0.7871, 0.5477], ["O", 0.9999, 0.4325, 0.5666], ["Al", 0.6806, 0.3197, 0.6835], ["O", 0.846, 0.3102, 0.7807], ["O", 0.6377, 0.132, 0.4678], ["Ga", 0.5076, 0.3454, 0.7627], ["Ga", 0.0549, 0.5476, 0.7001], ["O", 0.9752, 0.4388, 0.7296], ["Ga", 0.8688, 0.8206, 0.837], ["Al", 0.9824, 0.3603, 0.7756], ["O", 0.8377, 0.8828, 0.8917], ["Ga", 0.6094, 0.1876, 0.6127], ["O", 0.2907, 0.5545, 0.9333]]}, "structure_after_r2scan": {"lattice_angstrom": [[11.81, 0.0, 0.0], [0.0, 11.81, 0.0], [0.0, 0.0, 33.48]], "sites_fractional": [["In", 0.0059, 0.9985, 0.4435], ["In", 0.2597, 0.2226, 0.4442], ["In", 0.9489, 0.4645, 0.4387], ["In", 0.3015, 0.7843, 0.4377], ["In", 0.5191, 0.0146, 0.434], ["In", 0.7266, 0.2487, 0.439], ["In", 0.4687, 0.4682, 0.4479], ["In", 0.7581, 0.7787, 0.4521], ["P", 0.1136, 0.3618, 0.4011], ["P", 0.3772, 0.1255, 0.3918], ["P", 0.1296, 0.8697, 0.4004], ["P", 0.3769, 0.6165, 0.3964], ["P", 0.609, 0.3767, 0.3944], ["P", 0.8724, 0.1236, 0.4011], ["P", 0.635, 0.8726, 0.3961], ["P", 0.862, 0.6335, 0.4029], ["In", 0.9961, 0.2453, 0.3536], ["In", 0.2459, 0.9966, 0.3526], ["In", 0.9981, 0.7454, 0.3555], ["In", 0.2401, 0.494, 0.3555], ["In", 0.4992, 0.2515, 0.3496], ["In", 0.7532, 0.0018, 0.3528], ["In", 0.5012, 0.7456, 0.3534], ["In", 0.7444, 0.5021, 0.3547], ["P", 0.125, 0.125, 0.3086], ["P", 0.375, 0.375, 0.3086], ["P", 0.125, 0.625, 0.3086], ["P", 0.375, 0.875, 0.3086], ["P", 0.625, 0.125, 0.3086], ["P", 0.875, 0.375, 0.3086], ["P", 0.625, 0.625, 0.3086], ["P", 0.875, 0.875, 0.3086], ["In", 0.0, 0.0, 0.2646], ["In", 0.25, 0.25, 0.2646], ["In", 0.0, 0.5, 0.2646], ["In", 0.25, 0.75, 0.2646], ["In", 0.5, 0.0, 0.2646], ["In", 0.75, 0.25, 0.2646], ["In", 0.5, 0.5, 0.2646], ["In", 0.75, 0.75, 0.2646], ["P", 0.125, 0.375, 0.2205], ["P", 0.375, 0.125, 0.2205], ["P", 0.125, 0.875, 0.2205], ["P", 0.375, 0.625, 0.2205], ["P", 0.625, 0.375, 0.2205], ["P", 0.875, 0.125, 0.2205], ["P", 0.625, 0.875, 0.2205], ["P", 0.875, 0.625, 0.2205], ["In", 0.0, 0.25, 0.1764], ["In", 0.25, 0.0, 0.1764], ["In", 0.0, 0.75, 0.1764], ["In", 0.25, 0.5, 0.1764], ["In", 0.5, 0.25, 0.1764], ["In", 0.75, 0.0, 0.1764], ["In", 0.5, 0.75, 0.1764], ["In", 0.75, 0.5, 0.1764], ["P", 0.125, 0.125, 0.1323], ["P", 0.375, 0.375, 0.1323], ["P", 0.125, 0.625, 0.1323], ["P", 0.375, 0.875, 0.1323], ["P", 0.625, 0.125, 0.1323], ["P", 0.875, 0.375, 0.1323], ["P", 0.625, 0.625, 0.1323], ["P", 0.875, 0.875, 0.1323], ["In", 0.0004, 0.9987, 0.0875], ["In", 0.2468, 0.2573, 0.088], ["In", 0.9994, 0.4986, 0.0856], ["In", 0.2501, 0.7469, 0.0891], ["In", 0.5009, 0.0026, 0.0905], ["In", 0.7541, 0.2477, 0.0867], ["In", 0.5021, 0.4958, 0.0869], ["In", 0.7597, 0.7426, 0.0888], ["P", 0.132, 0.3836, 0.0384], ["P", 0.3776, 0.1292, 0.0475], ["P", 0.1139, 0.8579, 0.0461], ["P", 0.3826, 0.6319, 0.0449], ["P", 0.6227, 0.3644, 0.0398], ["P", 0.8783, 0.1235, 0.0408], ["P", 0.6367, 0.8809, 0.0506], ["P", 0.8775, 0.625, 0.0376], ["In", 0.0369, 0.2201, 0.0012], ["In", 0.2599, 0.9785, 0.0144], ["In", 0.0062, 0.7431, 0.9882], ["In", 0.254, 0.5282, 0.9969], ["In", 0.4838, 0.2446, 0.996], ["In", 0.7596, 0.9754, 0.9991], ["In", 0.5069, 0.7722, 0.0061], ["In", 0.7189, 0.5222, 0.0012], ["O", 0.9786, 0.6674, 0.5661], ["O", 0.4959, 0.5108, 0.901], ["O", 0.44, 0.9157, 0.9032], ["Al", 0.2497, 0.7221, 0.7245], ["O", 0.6362, 0.9044, 0.5969], ["O", 0.3809, 0.3308, 0.883], ["Ga", 0.5472, 0.4355, 0.5929], ["O", 0.596, 0.1886, 0.554], ["Ga", 0.2875, 0.4656, 0.5911], ["Al", 0.7739, 0.3922, 0.9038], ["Ga", 0.2228, 0.2611, 0.776], ["O", 0.2174, 0.8085, 0.8898], ["Ga", 0.8185, 0.5263, 0.728], ["O", 0.05, 0.5078, 0.4881], ["O", 0.7609, 0.9826, 0.6636], ["O", 0.9587, 0.5241, 0.6505], ["Ga", 0.4569, 0.0416, 0.6725], ["O", 0.4056, 0.9134, 0.9857], ["Ga", 0.9996, 0.1254, 0.819], ["O", 0.6206, 0.807, 0.4905], ["O", 0.5676, 0.1573, 0.6742], ["Al", 0.5769, 0.5824, 0.7717], ["Al", 0.3156, 0.5187, 0.7807], ["O", 0.5009, 0.9439, 0.5392], ["O", 0.0571, 0.1285, 0.5653], ["O", 0.1248, 0.2862, 0.522], ["Ga", 0.3748, 0.9988, 0.5109], ["Ga", 0.9323, 0.6647, 0.6212], ["O", 0.9695, 0.4633, 0.8125], ["O", 0.2154, 0.0668, 0.7604], ["O", 0.8775, 0.0624, 0.7938], ["Ga", 0.1614, 0.13, 0.5235], ["Ga", 0.094, 0.7823, 0.577], ["O", 0.5613, 0.9495, 0.6976], ["O", 0.9927, 0.9064, 0.5632], ["O", 0.243, 0.1279, 0.9027], ["Al", 0.351, 0.8539, 0.8698], ["O", 0.1601, 0.9164, 0.6143], ["Al", 0.4891, 0.9724, 0.9471], ["O", 0.53, 0.3436, 0.8181], ["Al", 0.1016, 0.898, 0.8714], ["O", 0.9294, 0.6503, 0.7219], ["Al", 0.2645, 0.244, 0.8727], ["O", 0.8566, 0.224, 0.5282], ["Ga", 0.2857, 0.6505, 0.5295], ["Al", 0.6093, 0.8143, 0.7187], ["O", 0.4369, 0.7732, 0.8352], ["O", 0.9505, 0.9334, 0.7181], ["Al", 0.4928, 0.9417, 0.5911], ["O", 0.4048, 0.8349, 0.6113], ["Ga", 0.6723, 0.5967, 0.652], ["O", 0.5892, 0.7239, 0.5604], ["O", 0.2736, 0.6473, 0.7668], ["O", 0.1025, 0.0093, 0.834], ["O", 0.9514, 0.1952, 0.8626], ["Ga", 0.5202, 0.684, 0.5075], ["O", 0.1123, 0.5885, 0.8691], ["O", 0.3089, 0.986, 0.6769], ["O", 0.0067, 0.6822, 0.9275], ["O", 0.7306, 0.0745, 0.7418], ["O", 0.4572, 0.4914, 0.7618], ["O", 0.9594, 0.2832, 0.619], ["Ga", 0.239, 0.95, 0.7277], ["O", 0.2759, 0.752, 0.6721], ["Ga", 0.6595, 0.2887, 0.8417], ["Ga", 0.9117, 0.9396, 0.6665], ["O", 0.0419, 0.2206, 0.9385], ["O", 0.715, 0.4883, 0.9383], ["O", 0.6711, 0.1512, 0.8165], ["O", 0.3911, 0.1519, 0.4918], ["O", 0.5456, 0.1181, 0.952], ["Ga", 0.4664, 0.4624, 0.8482], ["O", 0.8512, 0.6457, 0.8503], ["O", 0.0506, 0.9801, 0.9134], ["Ga", 0.6917, 0.4613, 0.5007], ["O", 0.5689, 0.5807, 0.8247], ["Al", 0.8758, 0.8912, 0.5303], ["Ga", 0.9614, 0.5479, 0.532], ["Ga", 0.1802, 0.4186, 0.5009], ["O", 0.6882, 0.8444, 0.8314], ["O", 0.5181, 0.9633, 0.791], ["O", 0.8959, 0.8819, 0.975], ["O", 0.7778, 0.623, 0.6121], ["O", 0.5921, 0.5732, 0.4771], ["Ga", 0.618, 0.0021, 0.8274], ["Al", 0.2327, 0.0462, 0.8116], ["Ga", 0.5829, 0.7265, 0.8411], ["O", 0.642, 0.7429, 0.6703], ["O", 0.1625, 0.46, 0.6253], ["O", 0.3687, 0.6896, 0.484], ["Al", 0.1295, 0.0998, 0.9323], ["O", 0.8015, 0.3917, 0.4653], ["O", 0.8743, 0.8082, 0.639], ["Ga", 0.981, 0.2691, 0.5557], ["O", 0.0615, 0.2375, 0.7819], ["O", 0.221, 0.5111, 0.5421], ["Al", 0.7754, 0.1665, 0.7786], ["Al", 0.2806, 0.8716, 0.6411], ["O", 0.9643, 0.0576, 0.6359], ["O", 0.6124, 0.3183, 0.7311], ["O", 0.1953, 0.4208, 0.7853], ["O", 0.7911, 0.0692, 0.9432], ["O", 0.0039, 0.7984, 0.8567], ["Ga", 0.8236, 0.5143, 0.8204], ["O", 0.9016, 0.8823, 0.4776], ["O", 0.636, 0.0197, 0.8823], ["O", 0.1344, 0.1038, 0.4692], ["Ga", 0.984, 0.79, 0.7411], ["Al", 0.009, 0.2963, 0.8938], ["Ga", 0.5284, 0.2142, 0.5048], ["Ga", 0.1603, 0.4684, 0.8392], ["Ga", 0.6046, 0.5954, 0.9257], ["O", 0.5696, 0.355, 0.4876], ["O", 0.9091, 0.8335, 0.7871], ["Ga", 0.8287, 0.9483, 0.7561], ["O", 0.594, 0.6381, 0.9782], ["O", 0.1739, 0.6847, 0.977], ["O", 0.3162, 0.6089, 0.6139], ["O", 0.6531, 0.4837, 0.556], ["Al", 0.0553, 0.0098, 0.5958], ["O", 0.3109, 0.9306, 0.8258], ["O", 0.3457, 0.8467, 0.7446], ["O", 0.0886, 0.7063, 0.6277], ["O", 0.6103, 0.3345, 0.6314], ["Ga", 0.6709, 0.8714, 0.9036], ["O", 0.1439, 0.3401, 0.8719], ["Al", 0.4126, 0.8607, 0.7912], ["Ga", 0.7481, 0.135, 0.5491], ["O", 0.6216, 0.7227, 0.8949], ["O", 0.5495, 0.7157, 0.7522], ["Ga", 0.1701, 0.6587, 0.9205], ["O", 0.7496, 0.147, 0.6046], ["O", 0.1717, 0.5882, 0.6981], ["Al", 0.9834, 0.6603, 0.8764], ["O", 0.8126, 0.5699, 0.5157], ["O", 0.304, 0.3872, 0.468], ["Al", 0.8636, 0.1807, 0.6371], ["Ga", 0.4553, 0.6793, 0.5977], ["Ga", 0.9007, 0.96, 0.9273], ["O", 0.7568, 0.9869, 0.5331], ["O", 0.688, 0.2615, 0.8983], ["O", 0.4708, 0.0683, 0.6165], ["O", 0.6225, 0.8988, 0.9555], ["O", 0.7367, 0.4234, 0.8531], ["Al", 0.0194, 0.4208, 0.6179], ["O", 0.7424, 0.8396, 0.7352], ["O", 0.3249, 0.5114, 0.8341], ["O", 0.408, 0.3749, 0.5857], ["Al", 0.6515, 0.8663, 0.5413], ["O", 0.2668, 0.1871, 0.8239], ["O", 0.7192, 0.4841, 0.6873], ["O", 0.1349, 0.821, 0.7313], ["Al", 0.6691, 0.1249, 0.9189], ["O", 0.256, 0.0243, 0.5426], ["O", 0.5409, 0.5682, 0.6253], ["O", 0.7331, 0.5459, 0.7731], ["O", 0.3526, 0.2727, 0.7479], ["O", 0.1507, 0.0852, 0.9838], ["Al", 0.6789, 0.072, 0.6938], ["O", 0.3873, 0.3783, 0.9756], ["O", 0.4258, 0.6106, 0.5486], ["O", 0.7774, 0.2162, 0.6788], ["Al", 0.2037, 0.6271, 0.6476], ["Ga", 0.7291, 0.636, 0.559], ["O", 0.3844, 0.9264, 0.4619], ["O", 0.199, 0.7693, 0.539], ["Ga", 0.7177, 0.8483, 0.6382], ["Ga", 0.377, 0.4286, 0.9247], ["O", 0.9162, 0.3995, 0.9084], ["O", 0.7853, 0.7836, 0.5454], ["O", 0.9823, 0.4278, 0.5663], ["Al", 0.6657, 0.3213, 0.6826], ["O", 0.8283, 0.2998, 0.7822], ["O", 0.6194, 0.1297, 0.4678], ["Ga", 0.4877, 0.3329, 0.7604], ["Ga", 0.0293, 0.5403, 0.7008], ["O", 0.9495, 0.4306, 0.7295], ["Ga", 0.8503, 0.8078, 0.8374], ["Al", 0.9646, 0.3542, 0.7765], ["O", 0.8229, 0.8743, 0.8908], ["Ga", 0.5917, 0.1829, 0.613], ["O", 0.2645, 0.5328, 0.9332]]}, "definitions": "The barrier for holes is the channel's valence edge less the insulator's, and that for electrons is the insulator's conduction edge less the channel's. By our own rule, the glass's valence edge passes over one filled level for every 20 anions, which in oxides usually puts it 0.2 to 0.7 eV under the highest, and with nitrogen can put it further. Its conduction edge passes over up to as many empty levels that are spread over fewer than ten atoms.", "run_times": ["r²SCAN and HSE06 on the channel's crystal in our DFT code (8 atoms): 28 s on 16 vCPUs (AMD EPYC).", "melt, quench and vibrations of the glass with PET-MAD, 6 runs (125 atoms): 1,431 to 3,516 s each on 4 vCPUs (AMD EPYC, Intel Xeon).", "r²SCAN relaxation of the glass in our DFT code, 6 runs (125 atoms): 185 to 654 s each on 16 vCPUs (AMD EPYC, Intel Xeon).", "levels of the glass in our DFT code, once with HSE06 and twice with dielectric-dependent PBE0, 6 runs (125 atoms): 289 to 630 s each on 16 vCPUs (AMD EPYC, Intel Xeon).", "melt and quench of the insulator on the channel with PET-MAD, 10 runs (270 atoms): 1,260 to 2,231 s each on 16 vCPUs (AMD EPYC).", "r²SCAN relaxation of the stack in our DFT code, 10 runs (270 atoms): 179 to 487 s each on 16 vCPUs (AMD EPYC, Intel Xeon)."]}